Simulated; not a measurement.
{"material": "amorphous SiO₂/largely crystalline HfO₂ with an oxide layer of 50% C and 50% Sr", "family": "dipole layers between amorphous silica and largely crystalline hafnia", "design": {"dopant": "C", "codopant": "Sr", "share": 50}, "added_cations_1e14_per_cm2": {"C": 3.63, "Sr": 3.63}, "method": "Learned potentials made this structure. NEP89 quenched the two films, and PET-MAD relaxed them, and then, with every mass set to 25 u, melted the middle of the stack at 5000 K, held it at 3200 K for 4.5 ps, cooled it to 1400 K in 9 ps and then to 100 K, and relaxed it. r²SCAN at 500 eV (PAW, Γ point, dipole correction) then relaxed it for up to 12 steps, towards 0.12 eV/Å. Atoms tagged 0 stayed where the potentials put them, and those tagged 2 moved as one body. The undoped stacks' and crystalline oxides' values were calculated beforehand in the DFT code, with the same PAW files. A threshold shift is the vacuum step of a blank, which is the same stack with a layer of HfO₂, less this stack's. In trials with C alone, no chain of bonds joined the silica to the hafnia in 12 of 16 cells. The shift of such a cell is that of two separate faces with the oxide between them, and not of a bonded gate stack. About half of the carbon was free CO₂.", "check_against_measurements": "This method missed its check: for six elements, differences between mean shifts were 0.32 V off, where 0.25 was allowed and predicting no change gives 0.44. That supports a large change's direction, and not its size. The other quantities are unchecked. No measured shift was compared for C. Measured with Sr alone, in other stacks: the most negative of five caps of unknown dose (Kirsch et al., Applied Physics Letters, 2008), whose shifts were 0.25 to 0.6 V in size (Sivasubramani et al., VLSI Symposium 2007).", "limits": "There is no silicon channel, gate metal or fixed charge, and the layer was put at the interface by hand. The potentials have no explicit long-range electrostatics. PET-MAD's energies favour large dipoles more than r²SCAN's do, so it probably exaggerates differences between layers. The slab's free faces can set its gap. The melt's height is fixed by an assumed volume for each oxide, which the added thickness mostly repeats.", "note": "This is one small glass. Its step scatters from glass to glass by 0.6 to 1.2 V, depending on the layer, so only the mean of many is a prediction. A state's shares are as the DFT code divides it among the atoms, and another division would give other shares.", "zero_of_the_shifts": "The blank only adds HfO₂ to HfO₂, which should shift nothing, yet its vacuum step lies 0.26 ± 0.05 V from that of the stack with no layer, for an unknown cause. So the zero of these shifts is unsure by about that much, and those from the blank were mostly more negative than the measured ones.", "threshold_shift_of_all_cells_V": {"mean": -0.908, "standard_error": 0.102, "cells": 125, "mean_from_the_stack_with_no_layer": -0.639}, "r2SCAN": {"vacuum_step_hafnia_less_silica_eV": -0.391, "slab_gap_eV": 3.739, "highest_filled_state_shares": {"O": 0.95, "Si": 0.0, "Hf": 0.02, "Sr": 0.02, "C": 0.01}, "lowest_empty_state_shares": {"O": 0.68, "Si": 0.21, "Hf": 0.01, "Sr": 0.04, "C": 0.06}, "threshold_shift_V": -1.269, "largest_force_left_eV_per_angstrom": 0.133, "dopants": {"C": {"effective_coordination_number": 2.46, "oxygen_bond_angstrom": 1.224, "share_of_its_oxygens_on_Si": 0.0, "share_of_its_oxygens_on_Hf": 0.3}, "Sr": {"effective_coordination_number": 4.99, "oxygen_bond_angstrom": 2.504, "share_of_its_oxygens_on_Si": 0.0, "share_of_its_oxygens_on_Hf": 0.71}}, "Si_O_Si_bridges": 48, "oxygens_on_one_Si": 0, "O_O_bonds": 0}, "structure_from_the_learned_potentials": {"cell_angstrom": [10.5, 10.5, 30.0], "elements": "O O O O O O Si O O O O Si O Si O O O O O O Si Si O O O Si O O Si Si O O Si O O O Si Si O O O Si O Si O Si O O O O O Si Si Si O O Si Si O Si O Si O Si O O O Si O O O Si O Hf Hf O O Hf O Hf Hf O O Hf O O Hf O O O O O Hf Hf Hf O O O O O O Hf O Hf O O O Hf O Hf O Hf Hf Hf O O Hf O O O O O O Hf O O O O O O O O Hf O O O Hf Hf O O Hf Hf O O Sr O O O O O O O O O Sr O C Sr C Sr C C O O", "tags": "01110010100100101010101110010100001011001011010001100111001001001101110112221122112222222111111122212222122211122111112121111222112112212122211111111111111111111111", "positions_angstrom": [[5.513, 0.102, 5.671], [9.746, 0.649, 10.018], [0.068, 6.375, 12.3], [6.276, 7.051, 10.4], [1.048, 9.253, 6.434], [4.401, 6.578, 8.559], [4.319, 3.544, 9.763], [0.268, 1.223, 5.63], [5.755, 1.004, 12.656], [9.171, 1.807, 7.616], [7.974, 6.078, 5.502], [4.505, 2.017, 12.334], [6.774, 4.021, 6.48], [9.333, 6.546, 8.243], [8.212, 0.232, 12.149], [2.059, 8.61, 8.748], [9.724, 8.775, 11.316], [5.366, 3.629, 8.561], [9.387, 6.619, 9.874], [2.837, 3.448, 9.121], [5.14, 7.679, 9.457], [8.251, 4.642, 6.28], [4.415, 4.84, 10.748], [8.053, 6.879, 12.236], [9.681, 9.548, 16.163], [6.03, 10.327, 8.685], [4.247, 4.987, 6.517], [6.41, 0.077, 10.236], [10.263, 1.562, 8.768], [2.547, 8.749, 10.267], [8.074, 7.434, 7.689], [4.642, 2.486, 6.262], [9.298, 1.867, 5.996], [9.106, 3.44, 5.558], [0.385, 0.443, 12.404], [2.879, 0.58, 6.17], [6.647, 10.392, 11.835], [1.579, 6.107, 11.742], [4.71, 0.629, 8.144], [7.489, 8.835, 5.575], [3.154, 1.207, 12.804], [4.408, 0.924, 6.554], [1.927, 7.555, 11.141], [1.849, 0.919, 11.846], [7.22, 0.104, 7.631], [4.343, 5.058, 12.35], [5.75, 8.758, 8.448], [9.016, 5.047, 7.669], [2.831, 7.26, 6.614], [1.64, 2.388, 11.212], [2.24, 10.232, 10.813], [1.318, 0.357, 6.55], [1.547, 7.996, 7.341], [1.497, 3.481, 10.035], [2.822, 5.608, 12.728], [1.385, 4.968, 10.62], [7.268, 7.373, 6.255], [4.265, 6.544, 6.937], [6.308, 8.861, 12.34], [5.257, 3.793, 6.949], [1.049, 0.831, 8.087], [6.495, 7.258, 11.989], [5.643, 7.14, 6.295], [7.098, 10.354, 6.019], [4.554, 2.258, 10.731], [4.136, 8.512, 10.411], [0.276, 7.023, 7.623], [9.655, 10.392, 11.462], [5.466, 6.2, 12.744], [0.182, 3.059, 9.232], [8.124, 0.929, 5.358], [9.437, 7.168, 11.41], [2.112, 1.916, 20.767], [0.412, 1.816, 24.212], [0.412, 7.071, 24.21], [5.664, 2.97, 24.633], [9.758, 7.276, 18.107], [3.724, 5.85, 20.463], [9.166, 8.221, 24.635], [9.163, 9.656, 23.106], [0.427, 0.665, 20.495], [9.142, 9.894, 20.978], [2.157, 8.219, 24.636], [7.412, 7.073, 24.215], [7.411, 0.567, 22.625], [3.911, 0.567, 22.623], [2.162, 4.406, 23.113], [5.662, 8.221, 24.642], [9.162, 5.779, 24.583], [5.632, 5.041, 20.782], [0.433, 9.526, 19.088], [2.275, 8.093, 17.42], [5.692, 8.889, 19.04], [0.372, 8.199, 16.747], [7.393, 0.893, 20.424], [9.145, 4.545, 20.999], [7.415, 3.293, 22.818], [3.912, 5.818, 22.628], [0.415, 5.81, 22.63], [4.272, 7.614, 19.739], [0.414, 3.284, 22.821], [3.911, 7.069, 24.214], [5.659, 0.529, 24.58], [2.161, 9.654, 23.105], [3.389, 4.86, 18.781], [0.412, 8.534, 22.812], [2.165, 5.777, 24.584], [5.664, 4.41, 23.109], [3.987, 10.065, 18.899], [3.958, 0.969, 20.439], [3.683, 2.19, 18.807], [5.662, 9.658, 23.111], [9.166, 4.408, 23.112], [7.538, 5.827, 20.475], [6.139, 0.07, 15.704], [5.739, 9.906, 20.898], [2.041, 3.25, 19.178], [7.502, 9.97, 18.828], [2.16, 2.966, 24.641], [0.367, 4.635, 19.039], [3.912, 3.292, 22.824], [9.708, 3.3, 17.016], [2.112, 4.581, 21.005], [2.455, 8.729, 19.286], [1.911, 7.085, 20.326], [9.161, 0.526, 24.579], [3.913, 8.541, 22.825], [0.411, 0.56, 22.627], [7.836, 4.797, 18.786], [7.687, 2.073, 18.664], [7.411, 5.82, 22.631], [7.111, 7.516, 19.531], [8.978, 8.595, 19.4], [9.162, 2.969, 24.638], [5.66, 5.779, 24.583], [9.174, 1.89, 20.77], [7.412, 1.823, 24.208], [0.353, 5.878, 20.557], [7.411, 8.541, 22.824], [2.161, 0.524, 24.577], [3.911, 1.819, 24.209], [9.241, 3.258, 19.227], [2.218, 9.925, 20.965], [9.263, 7.111, 20.755], [2.643, 5.739, 16.537], [6.997, 6.815, 15.983], [7.898, 3.546, 11.853], [0.356, 2.022, 15.63], [5.108, 5.895, 16.724], [5.584, 8.039, 17.179], [0.488, 6.597, 15.689], [5.71, 1.982, 20.562], [8.079, 3.58, 14.167], [1.497, 3.447, 16.944], [8.95, 5.576, 16.477], [0.386, 1.951, 18.915], [5.295, 9.875, 15.292], [8.623, 0.972, 16.518], [7.991, 3.565, 13.005], [5.631, 3.563, 18.568], [5.913, 6.883, 16.611], [0.398, 2.892, 16.502], [4.448, 9.231, 14.855], [4.6, 3.544, 13.005]]}, "structure_after_r2SCAN": {"cell_angstrom": [10.5, 10.5, 30.0], "elements": "O O O O O O Si O O O O Si O Si O O O O O O Si Si O O O Si O O Si Si O O Si O O O Si Si O O O Si O Si O Si O O O O O Si Si Si O O Si Si O Si O Si O Si O O O Si O O O Si O Hf Hf O O Hf O Hf Hf O O Hf O O Hf O O O O O Hf Hf Hf O O O O O O Hf O Hf O O O Hf O Hf O Hf Hf Hf O O Hf O O O O O O Hf O O O O O O O O Hf O O O Hf Hf O O Hf Hf O O Sr O O O O O O O O O Sr O C Sr C Sr C C O O", "tags": "01110010100100101010101110010100001011001011010001100111001001001101110112221122112222222111111122212222122211122111112121111222112112212122211111111111111111111111", "positions_angstrom": [[5.513, 0.102, 5.671], [9.718, 0.644, 9.994], [0.041, 6.368, 12.246], [6.269, 7.076, 10.409], [1.048, 9.253, 6.434], [4.401, 6.578, 8.559], [4.317, 3.544, 9.761], [0.268, 1.223, 5.63], [5.771, 1.036, 12.639], [9.171, 1.807, 7.616], [7.974, 6.078, 5.502], [4.501, 2.027, 12.322], [6.774, 4.021, 6.48], [9.333, 6.546, 8.243], [8.211, 0.255, 12.147], [2.059, 8.61, 8.748], [9.694, 8.783, 11.272], [5.366, 3.629, 8.561], [9.372, 6.621, 9.857], [2.837, 3.448, 9.121], [5.134, 7.686, 9.462], [8.251, 4.642, 6.28], [4.409, 4.845, 10.732], [8.044, 6.88, 12.206], [10.301, 9.553, 15.01], [6.03, 10.327, 8.685], [4.247, 4.987, 6.517], [6.413, 0.084, 10.23], [10.263, 1.562, 8.768], [2.539, 8.766, 10.276], [8.074, 7.434, 7.689], [4.642, 2.486, 6.262], [9.298, 1.867, 5.996], [9.106, 3.44, 5.558], [0.374, 0.455, 12.358], [2.879, 0.58, 6.17], [6.647, 10.405, 11.83], [1.566, 6.119, 11.744], [4.71, 0.629, 8.144], [7.489, 8.835, 5.575], [3.167, 1.211, 12.789], [4.408, 0.924, 6.554], [1.925, 7.571, 11.155], [1.846, 0.936, 11.858], [7.22, 0.104, 7.631], [4.339, 5.068, 12.33], [5.75, 8.758, 8.448], [9.016, 5.047, 7.669], [2.831, 7.26, 6.614], [1.654, 2.408, 11.22], [2.241, 10.253, 10.806], [1.318, 0.357, 6.55], [1.547, 7.996, 7.341], [1.5, 3.49, 10.04], [2.816, 5.604, 12.719], [1.4, 4.985, 10.605], [7.268, 7.373, 6.255], [4.265, 6.544, 6.937], [6.303, 8.884, 12.342], [5.257, 3.793, 6.949], [1.049, 0.831, 8.087], [6.488, 7.278, 12.007], [5.643, 7.14, 6.295], [7.098, 10.354, 6.019], [4.561, 2.261, 10.719], [4.128, 8.523, 10.403], [0.276, 7.023, 7.623], [9.65, 10.394, 11.45], [5.427, 6.228, 12.71], [0.185, 3.056, 9.236], [8.124, 0.929, 5.358], [9.418, 7.181, 11.389], [2.295, 1.617, 20.04], [0.605, 1.51, 23.503], [0.606, 6.765, 23.501], [5.858, 2.663, 23.925], [9.509, 7.393, 17.02], [3.936, 5.552, 19.739], [9.359, 7.914, 23.926], [9.356, 9.35, 22.397], [0.611, 0.37, 19.772], [9.335, 9.621, 20.281], [2.35, 7.912, 23.927], [7.605, 6.766, 23.506], [7.605, 0.26, 21.917], [4.104, 0.26, 21.914], [2.355, 4.099, 22.404], [5.856, 7.914, 23.934], [9.356, 5.472, 23.875], [5.834, 4.738, 20.056], [0.585, 9.232, 18.333], [2.406, 7.818, 16.715], [5.87, 8.616, 18.334], [0.532, 8.088, 15.959], [7.596, 0.619, 19.723], [9.345, 4.238, 20.284], [7.609, 2.987, 22.11], [4.105, 5.512, 21.919], [0.608, 5.503, 21.922], [4.448, 7.314, 18.983], [0.607, 2.977, 22.112], [4.105, 6.762, 23.506], [5.852, 0.222, 23.871], [2.354, 9.347, 22.396], [3.616, 4.561, 18.061], [0.605, 8.227, 22.103], [2.358, 5.47, 23.876], [5.857, 4.103, 22.4], [4.157, 9.773, 18.185], [4.147, 0.662, 19.734], [3.882, 1.883, 18.089], [5.855, 9.351, 22.402], [9.359, 4.101, 22.403], [7.735, 5.528, 19.762], [6.096, 0.301, 15.588], [5.899, 9.632, 20.192], [2.255, 2.947, 18.449], [7.665, 9.713, 18.148], [2.353, 2.659, 23.932], [0.582, 4.379, 18.304], [4.106, 2.985, 22.115], [9.937, 3.093, 16.299], [2.336, 4.262, 20.286], [2.635, 8.425, 18.569], [2.104, 6.767, 19.588], [9.354, 0.22, 23.87], [4.106, 8.234, 22.117], [0.605, 0.253, 21.918], [8.041, 4.55, 18.052], [7.914, 1.804, 17.934], [7.604, 5.513, 21.922], [7.247, 7.27, 18.969], [9.111, 8.331, 18.7], [9.356, 2.662, 23.93], [5.854, 5.472, 23.874], [9.383, 1.614, 20.049], [7.606, 1.516, 23.499], [0.594, 5.526, 19.884], [7.604, 8.234, 22.115], [2.354, 0.218, 23.868], [4.104, 1.512, 23.5], [9.449, 2.982, 18.499], [2.386, 9.619, 20.245], [9.528, 6.765, 19.873], [2.788, 5.528, 15.86], [7.101, 6.65, 15.04], [7.662, 3.543, 11.629], [0.542, 2.124, 14.664], [5.242, 5.76, 15.892], [5.847, 7.847, 16.438], [0.644, 6.391, 15.038], [5.904, 1.694, 19.837], [7.963, 3.397, 13.929], [1.727, 3.209, 16.229], [9.049, 5.411, 15.76], [0.581, 1.659, 18.173], [5.167, 10.209, 15.186], [9.006, 0.765, 15.703], [7.812, 3.472, 12.773], [5.846, 3.228, 17.846], [6.073, 6.722, 15.769], [0.612, 2.795, 15.705], [4.244, 9.663, 14.765], [4.595, 3.557, 12.988]]}, "run_times": ["melt and quench of 2 cells with the learned potential PET-MAD, 64 runs (164 atoms): 3,120 to 6,365 s each on 4 vCPUs (AMD EPYC, Intel Xeon).", "r²SCAN relaxation, 126 runs (164 atoms): 110 to 1,113 s each on 16 vCPUs (AMD EPYC, Intel Xeon).", "HSE06 single point, 4 runs (164 atoms): 417 to 576 s each on 16 vCPUs (AMD EPYC)."]}